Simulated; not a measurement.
{"title": "GeF₂ leaving (*Ge)(*GeF)GeF₂, on Ge(110), with one F on each top Ge atom (after 1 F₂)", "sort": "desorption of a product", "process": "chemical etching, by neutral molecules or atoms in a vacuum, with no ions, light or solvent", "equation": "(*Ge)(*GeF)GeF₂ → the surface without it + GeF₂(g)", "notation": "A star marks an atom that is bound to the rest of the solid, a dot a dangling bond, and (g) one molecule or atom in the gas.", "surface": "Ge(110), with one F on each top Ge atom. It was made from the H-ended face, with F in place of each H. The surface had already been through (*Ge)(*GeF)₂GeF + F₂(g) → (*Ge)(*GeF)GeF₂ + *GeF₂. Each earlier step gave the lowest such product that a search found, whatever its barrier.", "series": [{"series": "A surface atom desorbs with its end groups (the atom's end groups: F₂; the atom's bonds to the solid: 2; the earlier steps: 1 × F₂; what leaves with it: F₂)", "what_changes": "the surface and its site", "here": "Ge(110), with one F on each top Ge atom; site 1; (*Ge)(*GeF)GeF₂"}], "method": {"slab": "The slab was cut from the bulk crystal, with 5 atomic layers and an H-capped back. The lowest layer and its H are held. For this record DFT relaxed all but the 24 held atoms of the slab's 86 (Ge₆₀H₁₂F₁₄), in a periodic cell of 12.00 by 11.31 Å at 90° (1.36 nm²) that is 25 Å high. The cell's sides and the held atoms' places were set beforehand, with our DFT code, another plane-wave PAW code.", "dft": "Plane-wave PAW DFT in VASP 6.6.1, with a cutoff of 500 eV, a 2×2 mesh of k-points shifted from Γ by 0.5 and 0.5 of a step, Gaussian smearing of 0.01 eV and a dipole correction. Each gas is one molecule in a box, at the same cutoff. The PAW datasets are VASP's F_GW_new, Ge_GW, Ge_d and H_GW, whose projectors are applied in real space on slabs. Of an element's two, the one with the d shell as valence is for its atoms in the bonds that the search named, those that leave, those bound to N, O or F before the step, and a gas's. Structures were converged on r²SCAN+rVV10's own forces, to 0.045 eV/Å unless a doubt says otherwise, by our optimiser, in which a learned potential only chooses the next point. Each energy is then a single point from a fresh start, with its total moment held at a whole number. Where a closed shell on a slab had orbitals that polarise easily, or a narrow gap, a start with opposed moments was tried too, and a triplet if that won, if the gap was narrow or, in r²SCAN+rVV10, if one atom had filled and empty levels close together. A molecule with a small gap was tried at other total moments. Other methods began from r²SCAN+rVV10's moments, and on a slab kept an open shell's total. The lowest state is given, and that search can miss a lower one. The values in HSE06-D3(BJ), rev-vdW-DF2 and RPBE are such single points on r²SCAN+rVV10's structures, and not those methods' own minima or saddles. RPBE has no dispersion term, so can put a state that dispersion binds, as it does a large adsorbed molecule, far too high. Short launches in RPBE start each run, seed its spins, and print the charges of r²SCAN+rVV10's orbitals, which they then hold still. Their energies and forces, of which VASP can warn, aren't used. HSE06's exact exchange is on VASP's coarser grid (PRECFOCK = Fast), which by an estimate puts about 1% of such cases off by 0.02 to 0.05 eV, or over 10% of a small value.", "search": "Paths were searched with the potential PET-MAD (PET-MAD-S 1.6, learned from r²SCAN without spin), with D3(BJ) added. From 2 choices of reacting atoms it relaxed 290 poses with the bonds half made, tried to climb from 21 of them to saddles, and drove the bonds from 30 other starts, and found 5 paths, repeats included. The choices were of these sorts: directly; with its two neighbours drawn together. 3 of the lowest paths were then tried in DFT. A path, or another reaction altogether, may exist. Beside those counts, a second search from 26 new starts, with another learned potential, offered DFT one further path. The lowest product was also sought by a second search, from new starts.", "zero_point_terms": "They are harmonic, from the vibrations of 11 atoms at and around the reacting bonds, with all the others held. DFT's are from central differences of 0.03 Å, which soften the turning of an X–H, so that a free H₂'s or HF's reads up to about 200i cm⁻¹. "}, "known_errors": ["Against seven measured activation energies of eliminations from silanes, halodisilanes and germanes in the gas, r²SCAN+rVV10 with zero-point terms was off by 0.18 eV on average (8%), and missed our mark on the changes between like reactions (0.28 eV off, or about 100% of their mean size). On those molecules ωB97M-V (7%) and CCSD(T) (5%) met our marks. Taking SiF₂, SiCl₂, GeCl₂ or GeBr₂ out of a whole dimer on a perfect (100) terrace needed about twice the energy that their measured desorption temperatures imply (2.1 eV or 93% more, for an assumed prefactor of 10¹⁴ per second), which missed our mark, so a real face probably loses them by another route. These checks, and any counts of repeated searches, are from calculations in our DFT code, another code. The quickest 26 of 28 steps that were searched afresh in both codes had the same sort of outcome, though in one a search found only a part of the path. Their r²SCAN+rVV10 barriers and other energies differed by a mean 0.018 eV (under 2%), and by at most 0.05 eV but for two reaction energies (0.13 and 0.28 eV), whose searches probably found different products. The other 2 weren't compared.", "In a random 44 steps with a whole barrier, a harder search from another seed moved that by a mean 0.04 eV (3%), and lowered no highest saddle by over 0.05 eV, but in two it found only a barrier 0.3 or 0.5 eV (5 or 48%) higher. Of eight with a partial or stray path, it lowered one by 1.05 eV (75% of those barriers' mean). Of 11 with no barrier, it gave a saddle in one. ", "Energies are electronic ones, extrapolated to no smearing, with no zero-point, thermal or entropy terms and no spin–orbit coupling. They hold for this slab and coverage, and the slab's size wasn't varied for this case.", "A surface that earlier steps prepared may not be in its lowest form. ", "An earlier step can leave the site far uphill, by up to 4 eV on diamond and SiC and about 1 eV on H-ended (110) faces of Si and Ge. The next step can relieve that strain, which may then be half or more of its reaction energy."], "reacting_bonds": {"mechanism_searched": "The reacting Ge atom and its F₂ are drawn away from every atom that holds them.", "where_the_product's_search_began": "with its two neighbours drawn together", "bonds_to_break": ["Ge49–Ge45", "Ge49–Ge57"], "pairs_that_the_search_drew_together": ["Ge45–Ge57"]}, "outcome": "No path for this step was found, so the barrier is unknown. The search ended thus: “The search hadn't ended after 129 DFT calculations.” The product is the lowest that a separate search with the potential found, relaxed by DFT.", "values": [{"quantity": "barrier", "definition": "No path was found.", "eV": null}, {"quantity": "reaction energy", "definition": "The energy of the products apart less that of the surface before the step. It's negative where the step releases energy. The surface after is the lowest of 2 relaxed forms.", "eV": {"r²SCAN+rVV10": 0.82, "HSE06-D3(BJ)": 0.68, "rev-vdW-DF2": 0.12, "RPBE": -0.87}, "agreement": "The slab's 3 methods with dispersion agree on the sign, and span 0.70 eV, or 85% of r²SCAN+rVV10's value. RPBE, without dispersion, has the opposite sign to r²SCAN+rVV10.", "zero_point_term_to_add_eV": {"r²SCAN+rVV10": -0.07}}], "states": {"about": "All of these are r²SCAN+rVV10's, unless a key names another method. An atom's number is its place in the cell, and a bonded neighbour is any atom within about 1.3 times the sum of the covalent radii, which at a saddle can be a mere contact. Energies count from the surface before the step, with any arriving gas far away. A slab's gap and edges are those of the whole thin slab at its k-points, surface states and underside included, so they aren't the material's own. Those points omit Γ, so they can overstate even the slab's gap, and serve only to compare states. Where a molecule has no bound empty level, its LUMO is a state of its box. The dipole is the whole cell's, and is positive where its positive end is on top. Bader's charges are left out where their basins were doubtful, and on a slab with covalent bonds between like atoms, where their signs can mislead. Hirshfeld's are on another scale, and are usually several times smaller. ", "in_order": [{"state": "the surface before the step", "is": "a minimum", "energy_eV": 0.0, "lengths_Å": {"Ge49–Ge45": 2.43, "Ge49–Ge57": 2.45, "Ge45–Ge57": 4.13}, "bonded_neighbours_Å": {"Ge45": "Ge49 2.43, Ge28 2.43, Ge37 2.44, Ge39 2.45", "Ge49": "F73 1.74, F85 1.75, Ge45 2.43, Ge57 2.45", "Ge57": "F81 1.73, Ge51 2.45, Ge49 2.45, Ge40 2.46"}, "hirshfeld_charges_e": {"Ge45": -0.01, "Ge49": 0.34, "Ge57": 0.23}, "gap_eV": {"r²SCAN+rVV10": 2.0, "HSE06-D3(BJ)": 2.38}, "band_edges_from_the_vacuum_eV": {"r²SCAN+rVV10": {"highest_filled": -7.64, "lowest_empty": -5.64}, "HSE06-D3(BJ)": {"highest_filled": -7.92, "lowest_empty": -5.54}}, "dipole_e_Å": -2.02}, {"state": "the surface after the step", "is": "a minimum", "lengths_Å": {"Ge45–Ge57": 2.62}, "bonded_neighbours_Å": {"Ge45": "Ge28 2.45, Ge39 2.45, Ge37 2.55, Ge57 2.62", "Ge57": "F81 1.74, Ge51 2.46, Ge40 2.51, Ge45 2.62"}, "hirshfeld_charges_e": {"Ge45": 0.05, "Ge57": 0.23}, "gap_eV": {"r²SCAN+rVV10": 1.54, "HSE06-D3(BJ)": 1.88}, "band_edges_from_the_vacuum_eV": {"r²SCAN+rVV10": {"highest_filled": -7.51, "lowest_empty": -5.98}, "HSE06-D3(BJ)": {"highest_filled": -7.76, "lowest_empty": -5.88}}, "dipole_e_Å": -1.87}, {"state": "the leaving gas", "is": "a molecule of GeF₂", "bonded_neighbours_Å": {"Ge49": "F73 1.75, F85 1.75"}, "hirshfeld_charges_e": {"Ge49": 0.52}, "homo_lumo_gap_eV": {"r²SCAN+rVV10": 4.81, "HSE06-D3(BJ)": 5.7}}]}, "structures": {"about": "Positions in Å of the reacting groups and the atoms that hold them, with the vacuum along +z. The minima and saddles are r²SCAN+rVV10's. The slab is periodic in its plane, so two bonded atoms may be printed a cell apart.", "the surface before the step": "Ge28 6.01 1.41 11.21; Ge37 3.99 -1.45 13.25; Ge39 8.03 -1.46 13.29; Ge40 7.98 4.23 13.25; Ge45 6.01 -0.08 13.13; Ge49 6.33 1.02 15.27; Ge51 9.98 1.45 15.26; Ge57 7.97 2.85 15.29; F73 7.19 -0.24 16.11; F81 7.97 3.91 16.65; F85 4.79 0.86 16.10", "the surface after the step": "Ge28 6.02 1.41 11.21; Ge37 4.15 -1.22 13.38; Ge39 8.05 -1.41 13.16; Ge40 7.90 4.10 13.22; Ge45 6.24 0.23 13.34; Ge51 9.73 1.34 15.19; Ge57 7.45 2.12 14.70; F81 6.72 2.82 16.11"}, "run_times": ["r²SCAN+rVV10 relaxation in VASP, with the learned potential PET-MAD choosing the steps (84 atoms): 1,266 s on 16 vCPUs (AMD EPYC).", "r²SCAN+rVV10 single point in VASP, after a rough start in RPBE, 8 runs (83 to 86 atoms): 346 to 3,440 s each on 32 vCPUs (AMD EPYC, Intel Xeon).", "search for the lowest product with the learned potential PET-MAD and D3(BJ), 2 runs (86 atoms): 123 to 151 s each on 16 vCPUs (AMD EPYC).", "r²SCAN+rVV10 relaxation in VASP, with the learned potential PET-MAD choosing the steps, 6 runs (83 to 86 atoms): 559 to 2,557 s each on 32 vCPUs (AMD EPYC, Intel Xeon).", "r²SCAN+rVV10 relaxation of a molecule in VASP, with the learned potential PET-MAD choosing the steps, 2 runs (2 to 3 atoms): 123 to 210 s each on 8 vCPUs (AMD EPYC).", "r²SCAN+rVV10 single point of a molecule in VASP, after a rough start in RPBE, 2 runs (2 to 3 atoms): 95 to 138 s each on 8 vCPUs (AMD EPYC).", "relaxations with the learned potential PET-MAD and D3(BJ) (86 atoms): 200 s on 8 vCPUs (AMD EPYC).", "search for the step's paths with the learned potential PET-MAD and D3(BJ), 2 runs (86 atoms): 1,499 to 2,000 s each on 16 vCPUs (AMD EPYC).", "starts for a second search with the learned potential PET-MAD and D3(BJ), 2 runs (86 atoms): 129 to 300 s each on 8 vCPUs (AMD EPYC).", "searches for saddles and their ends with a learned potential, and not DFT, 2 runs (86 atoms): 24 to 69 s each on one shared H100.", "r²SCAN+rVV10 search for saddles and their ends in VASP, with the learned potential PET-MAD choosing the steps, 2 runs (86 atoms): 86,450 to 86,634 s each on 32 vCPUs (AMD EPYC).", "first guesses at the step's saddles with the learned potential PET-MAD and D3(BJ) (86 atoms): 150 s on 16 vCPUs (AMD EPYC).", "relaxations with a learned potential, and not DFT (83 atoms): 12 s on one shared H100.", "checks of the proposed structures with the learned potential PET-MAD and D3(BJ) (86 atoms): 34 s on 8 vCPUs (AMD EPYC).", "rev-vdW-DF2 single point of a molecule in VASP, after a rough start in RPBE (3 atoms): 56 s on 8 vCPUs (AMD EPYC).", "RPBE single point of a molecule in VASP, after a rough start in RPBE (3 atoms): 23 s on 8 vCPUs (AMD EPYC).", "HSE06-D3(BJ) single point of a molecule in VASP, after a rough start in RPBE (3 atoms): 35 s on 8 vCPUs (AMD EPYC).", "rev-vdW-DF2 single point in VASP, after a rough start in RPBE (86 atoms): 238 s on 32 vCPUs (AMD EPYC).", "RPBE single point in VASP, after a rough start in RPBE (86 atoms): 302 s on 32 vCPUs (Intel Xeon).", "HSE06-D3(BJ) single point in VASP, after a rough start in RPBE, 2 runs (83 to 86 atoms): 3,301 to 8,412 s each on 32 vCPUs (AMD EPYC).", "rev-vdW-DF2 single point in VASP, after a rough start in RPBE (83 atoms): 795 s on 16 vCPUs (Intel Xeon).", "RPBE single point in VASP, after a rough start in RPBE (83 atoms): 260 s on 16 vCPUs (Intel Xeon).", "r²SCAN+rVV10 force constants by finite differences in VASP, 2 runs (83 to 86 atoms): 7,123 to 10,416 s each on 32 vCPUs (AMD EPYC).", "r²SCAN+rVV10 force constants by finite differences in VASP (3 atoms): 480 s on 8 vCPUs (AMD EPYC).", "single points on a second search's paths with the learned potential PET-MAD and D3(BJ) (86 atoms): 32 s on 4 vCPUs (Intel Xeon)."]}